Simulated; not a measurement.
{"formula": "C7H5NdO7S", "space_group": "P-1", "property": "band gap under pressure", "method": {"name": "r²SCAN+rVV10, from cells of slightly less and more volume with the shape and atoms relaxed, at 0 K", "program": "our DFT code", "known_error": "In our tests of r²SCAN on nine mostly stiff crystals without moments, the gap's dE/d ln V was on average 1.0 eV from the measured one and its dE/dP 7 meV per GPa, though a soft crystal's error per GPa can be many times that; none of those tests used our PAW files with 4f in the core."}, "notes": ["With 4f held in the core, the band edges are those of the other electrons, and the real crystal may have a 4f level between them.", "The remaining notes are on the crystal's structure and ground state.", "Nd is calculated as trivalent, with its 4f electrons held in the core, so their moment and levels are left out. Its PAW file is pslibrary's, regenerated with an added f projector that was set by agreement with VASP.", "The gap in r²SCAN+rVV10 is usually too narrow, but the 4f levels that are left out, above all Pr's and Tb's, can really lie inside a wide gap, and make the real one narrower still."], "caution": "Some of these results are doubtful; see the notes after them.", "values": {"gap_slope_with_pressure_meV_per_GPa": -9.4, "gap_slope_with_log_volume_eV": 0.35, "least_direct_gap_slope_with_log_volume_eV": 0.03, "hydrostatic_bulk_modulus_GPa": 37.6}, "structure": {"cell": {"a": 5.983, "b": 8.151, "c": 9.966, "alpha": 111.59, "beta": 95.44, "gamma": 93.06}, "sites": [["Nd", "2i", 0.2369, 0.3523, 0.0328], ["H", "2i", 0.33, 0.9323, 0.6093], ["H", "2i", 0.3387, 0.328, 0.4574], ["H", "2i", 0.3444, 0.8071, 0.3425], ["H", "2i", 0.3049, 0.7909, 0.9146], ["H", "2i", 0.4001, 0.9069, 0.073], ["C", "2i", 0.005, 0.1903, 0.4085], ["C", "2i", 0.0139, 0.6697, 0.2912], ["C", "2i", 0.1886, 0.8474, 0.5362], ["C", "2i", 0.1816, 0.3648, 0.6495], ["C", "2i", 0.188, 0.2986, 0.5002], ["C", "2i", 0.1973, 0.777, 0.3877], ["C", "2i", 0.3912, 0.455, 0.7441], ["O", "2i", 0.0202, 0.7677, 0.8399], ["O", "2i", 0.0267, 0.5998, 0.1487], ["O", "2i", 0.1401, 0.0558, 0.8416], ["O", "2i", 0.2625, 0.0542, 0.2092], ["O", "2i", 0.4375, 0.4205, 0.8596], ["O", "2i", 0.4373, 0.813, 0.986], ["O", "2i", 0.4725, 0.445, 0.2848], ["S", "2i", 0.0312, 0.0963, 0.2232]], "relaxed_in": "r²SCAN+rVV10", "starting_structure": "a measured one from the Crystallography Open Database"}, "ground_state": {"method": "r²SCAN+rVV10", "program": "our DFT code", "energy_above_hull_meV_per_atom": 161, "band_gap_eV": 3.58, "magnetic_order_without_4f_moments": "none"}, "notes_on_the_results": {"notes": ["With 2% less and more volume (steps of 0.02 in ln V), and the shape and atoms relaxed, the pressure changes by +0.78 and −0.72 GPa, which is a bulk modulus of 37.6 GPa. Each 1% of volume changes a by 0.37%, b by 0.62% and c by 0.19%, and the angles too.", "The r²SCAN+rVV10 gap changes by −7 meV when squeezed and by +7 meV when stretched, so dE/d ln V is 0.35 eV and dE/dP is −9.4 meV per GPa.", "The least direct gap changes by 0 meV when squeezed and by +1 meV when stretched, so its dE/d ln V is 0.03 eV and its dE/dP is −0.9 meV per GPa.", "A slope of under 1 eV in the volume is within the method's error, so even its sign is unsure."]}, "run_times": {"this_property": ["Our DFT code, r²SCAN+rVV10 relaxation in a fixed cell, 11 runs (42 atoms, 105 k-points): from 32 s (4 steps) to 96 s (9 steps) on 16 vCPUs (AMD EPYC), summing to 13 min.", "Our DFT code, r²SCAN+rVV10 single point with band energies, 3 runs (42 atoms, 24 k-points): from 20 s (bands at 56 k-points) to 24 s (bands at 83 k-points) on 16 vCPUs (AMD EPYC), summing to 64 s.", "Together these used 3.7 vCPU-hours."]}}